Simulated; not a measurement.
{"material": "YAg on 6H-SiC(0001)", "family": "contacts to silicon carbide", "design": {"semiconductor": "6H-SiC", "face": "(0001)", "contact": "YAg"}, "name": "YAg on 6H-SiC(0001)", "semiconductor": "6H-SiC", "semiconductor_face": "(0001)", "contact": "YAg", "contact_structure": "relaxed from COD 1509564", "contact_space_group": "Pm-3m", "spin": "none, so any magnetic order is left out", "terminating_element": null, "segregated_element": null, "method": "Periodic cells of alternating semiconductor and contact, each with two interfaces and its own orientation of the contact, which takes the strain. The learned potential PET-MAD chose each cell's endings and arrangement. Our DFT code then relaxed all but the semiconductor's middle in r²SCAN (PAW, 480 eV). A barrier joins r²SCAN's Fermi level to the bulk's HSE06 band edges through the electrostatic potential in that middle, with spin–orbit coupling in the valence edge. It is the named face's, and the interface energy is the mean of that face's and the opposite one's. The interface energy is against the bulk semiconductor and the strained contact, whose strain energy is the learned potential's, at the chemical potentials given, which are in the middle of any range that is left free, and against the pure element for any added atoms. That with no reservoir has each cell at the potentials that favour it least, of those that the two crystals allow. A relaxation has settled once its forces are under 0.12 eV/Å and the next step promises under 0.03 eV, or once they are under 0.35 eV/Å and two steps have gained under 0.03 eV.", "check_against_measurements": {"summary": "This method failed its comparison with measurements on such contacts. Against 8 published barriers of cleanly laid or reacted contacts on bare 6H-SiC, it was 0.39 eV off (root mean square), and 0.18 eV too high on average. Seven more, on oxygen-covered 3C-SiC, were 0.71 eV too low. Over all 15, the difference between two contacts was 0.51 eV off, which is worse than the 0.41 eV of predicting none, and had the right sign in only 12 of 23 pairs that differ by 0.2 eV or more. Most compounds, and interface energies, are unchecked. The calculated gaps are 0.11 to 0.14 eV under the measured ones in Hara's thesis (Kyoto University). So these values are this method's, and aren't known to be a real contact's.", "properties": {}}, "notes": ["on this polar face the barrier is rough, as the potential's slope in the semiconductor's middle is followed in a straight line to the face", "every interface is clean and at 0 K; the search lets the outer 3 to 4 Å of each crystal mix, which for a reactive metal can take up most or all of the contact, as that may be only 11 Å thick", "the search is short and can miss the lowest arrangement, and the barriers have no image lowering or band bending", "the k-mesh is shifted to leave out the zone's centre, so states at a band's very edge aren't sampled; a negative barrier means that the Fermi level lies in the band, and its size is rough", "VASP supplied the band edges' small steps from the k-mesh to the true extrema, and the spin–orbit shift", "the search could add or remove outer atoms, so the element that meets the contact needn't be the one that usually ends this face"], "electron_barrier_eV": 0.99, "hole_barrier_eV": 1.92, "hse06_band_gap_eV": 2.91, "interface_energy_J_per_m2": 1.52, "interface_energy_with_no_reservoir_J_per_m2": 1.82, "values_are": "means over the cells", "cells_without_a_result": 0, "barrier_standard_error_eV": 0.19, "barrier_standard_error_is": "from the 0.27 eV by which such a contact's cells usually scatter", "chemical_potentials_against_the_elements_eV": {"Si": -0.36, "C": -0.36, "Y": -0.34, "Ag": -0.34}, "cells": [{"contact_face": "(111)", "contact_strains_percent": [4.0, 4.0], "area_angstrom2": 24.6, "formula": "C23Ag5Si24Y7", "electron_barrier_eV": 0.85, "hole_barrier_eV": 2.06, "interface_energy_J_per_m2": 1.43, "rough_electron_barrier_at_the_opposite_face_eV": 2.08, "k_mesh": [6, 6, 1], "largest_force_eV_per_angstrom": 0.112, "relaxation_settled": true, "thickest_mixed_layer_angstrom": 1.1, "contact_atoms": 12, "contact_atoms_over_3.6_angstrom_from_the_semiconductors": 5, "structure_from_the_learned_potential": {"lattice_angstrom": [[0.0, 5.329, 0.0], [-4.615, -2.664, 0.0], [-1.912, 1.252, 32.473]], "species": ["Ag", "Y", "Si", "Y", "Si", "Si", "C", "C", "C", "Si", "Si", "Si", "C", "C", "C", "Si", "Si", "Si", "C", "C", "C", "Si", "Si", "Si", "C", "C", "C", "Si", "Si", "Si", "C", "C", "C", "Si", "Si", "Si", "C", "C", "C", "Si", "Si", "Si", "C", "Si", "C", "C", "Si", "Si", "C", "C", "Y", "Ag", "Y", "Ag", "Y", "Ag", "Y", "Ag", "Y"], "cartesian_positions_angstrom": [[-3.736, 0.3, -13.284], [-2.257, 3.063, -12.279], [-4.619, 1.815, -11.284], [-4.601, -0.872, -10.178], [-2.806, 1.564, -9.758], [-1.787, -0.664, -9.753], [-3.077, 1.776, -7.876], [-1.546, -0.889, -7.872], [-4.616, -0.887, -7.819], [-4.618, -2.644, -7.262], [-1.521, 2.655, -7.248], [-3.106, -0.013, -7.225], [-3.07, 0.005, -5.335], [0.001, -0.009, -5.352], [-1.546, 2.67, -5.344], [-0.001, 1.776, -4.732], [-1.536, 4.442, -4.72], [-3.078, 1.779, -4.72], [0.0, 1.776, -2.831], [-1.538, 4.441, -2.831], [-3.077, 1.776, -2.831], [-1.538, 0.888, -2.204], [-3.077, -1.776, -2.204], [0.0, 3.553, -2.204], [-1.538, 0.888, -0.317], [-3.077, -1.776, -0.317], [0.0, 3.553, -0.317], [-3.077, 0.0, 0.314], [0.0, 0.0, 0.314], [-1.538, 2.664, 0.314], [-3.077, 0.0, 2.206], [0.0, 0.0, 2.206], [-1.538, 2.664, 2.206], [-1.538, 0.888, 2.831], [-3.077, -1.776, 2.831], [0.0, 3.553, 2.831], [-1.526, 0.879, 4.737], [-3.072, -1.762, 4.721], [-0.014, 3.554, 4.716], [0.011, 1.786, 5.36], [-1.536, 4.436, 5.39], [-3.083, 1.779, 5.289], [-3.104, 1.776, 7.115], [0.064, 0.021, 7.865], [0.013, 1.808, 7.273], [-1.56, -0.909, 7.358], [-1.612, 2.554, 7.839], [-3.089, 0.1, 7.922], [-1.977, 1.937, 9.691], [-2.731, 0.722, 9.696], [-1.054, 4.164, 10.166], [-4.139, -1.18, 11.051], [-2.524, 1.513, 11.987], [-0.96, 4.15, 13.226], [-4.065, -1.178, 14.129], [-2.548, 1.514, 15.192], [-0.995, 4.13, 16.233], [-4.032, -1.296, 17.206], [-2.543, 1.518, 18.295]]}, "structure_relaxed_in_r2scan": {"lattice_angstrom": [[0.0, 5.329, 0.0], [-4.615, -2.664, 0.0], [-1.924, 1.241, 32.467]], "species": ["Ag", "Y", "Si", "Y", "Si", "Si", "C", "C", "C", "Si", "Si", "Si", "C", "C", "C", "Si", "Si", "Si", "C", "C", "C", "Si", "Si", "Si", "C", "C", "C", "Si", "Si", "Si", "C", "C", "C", "Si", "Si", "Si", "C", "C", "C", "Si", "Si", "Si", "C", "Si", "C", "C", "Si", "Si", "C", "C", "Y", "Ag", "Y", "Ag", "Y", "Ag", "Y", "Ag", "Y"], "cartesian_positions_angstrom": [[-3.765, 0.297, -13.254], [-2.249, 3.031, -12.329], [-4.619, 1.824, -11.273], [-4.594, -0.871, -10.164], [-2.822, 1.568, -9.759], [-1.785, -0.67, -9.756], [-3.078, 1.779, -7.878], [-1.543, -0.886, -7.876], [-4.616, -0.882, -7.819], [-4.618, -2.641, -7.262], [-1.523, 2.658, -7.249], [-3.102, -0.009, -7.226], [-3.069, 0.005, -5.334], [0.001, -0.01, -5.35], [-1.546, 2.67, -5.344], [-0.001, 1.775, -4.732], [-1.536, 4.441, -4.721], [-3.077, 1.779, -4.721], [0.0, 1.776, -2.831], [-1.538, 4.441, -2.831], [-3.077, 1.776, -2.831], [-1.538, 0.888, -2.204], [-3.077, -1.776, -2.204], [0.0, 3.553, -2.204], [-1.538, 0.888, -0.317], [-3.077, -1.776, -0.317], [0.0, 3.553, -0.317], [-3.077, 0.0, 0.314], [0.0, 0.0, 0.314], [-1.538, 2.664, 0.314], [-3.077, 0.0, 2.206], [0.0, 0.0, 2.206], [-1.538, 2.664, 2.206], [-1.538, 0.888, 2.831], [-3.077, -1.776, 2.831], [0.0, 3.553, 2.831], [-1.531, 0.879, 4.739], [-3.074, -1.766, 4.722], [-0.013, 3.554, 4.717], [0.008, 1.787, 5.352], [-1.538, 4.432, 5.388], [-3.086, 1.778, 5.298], [-3.099, 1.77, 7.128], [0.06, 0.034, 7.892], [0.013, 1.803, 7.259], [-1.554, -0.918, 7.36], [-1.598, 2.534, 7.842], [-3.086, 0.077, 7.903], [-1.95, 1.861, 9.723], [-2.769, 0.688, 9.708], [-1.059, 4.205, 10.183], [-4.118, -1.109, 11.06], [-2.53, 1.517, 11.993], [-0.941, 4.158, 13.248], [-4.058, -1.159, 14.107], [-2.568, 1.528, 15.162], [-0.989, 4.138, 16.231], [-4.02, -1.296, 17.139], [-2.551, 1.503, 18.269]]}}, {"contact_face": "(100)", "contact_strains_percent": [4.0, 0.1], "area_angstrom2": 41.0, "formula": "C41Ag12Si40Y15", "electron_barrier_eV": 1.13, "hole_barrier_eV": 1.78, "interface_energy_J_per_m2": 1.6, "rough_electron_barrier_at_the_opposite_face_eV": 1.34, "depth_of_the_deepest_atom_whose_bonding_differs_from_the_bulks_angstrom": 5.0, "k_mesh": [6, 4, 1], "largest_force_eV_per_angstrom": 0.106, "relaxation_settled": true, "thickest_mixed_layer_angstrom": 0.0, "contact_atoms": 27, "contact_atoms_over_3.6_angstrom_from_the_semiconductors": 20, "structure_from_the_learned_potential": {"lattice_angstrom": [[0.0, 5.329, 0.0], [-7.692, -2.664, 0.0], [1.808, 2.428, 37.356]], "species": ["Ag", "Ag", "Ag", "Y", "Y", "Y", "C", "C", "C", "C", "C", "Si", "Si", "Si", "Si", "Si", "C", "C", "C", "C", "C", "Si", "Si", "Si", "Si", "Si", "C", "C", "C", "C", "C", "Si", "Si", "Si", "Si", "Si", "C", "C", "C", "C", "C", "Si", "Si", "Si", "Si", "Si", "C", "C", "C", "C", "C", "Si", "Si", "Si", "Si", "Si", "C", "C", "C", "C", "C", "Si", "Si", "Si", "Si", "Si", "C", "C", "C", "C", "C", "Si", "Si", "Si", "Si", "Si", "C", "Si", "Si", "C", "C", "C", "Si", "C", "Si", "Si", "C", "Y", "Y", "Y", "Ag", "Ag", "Ag", "Y", "Y", "Y", "Ag", "Ag", "Ag", "Y", "Y", "Y", "Ag", "Ag", "Ag", "Y", "Y", "Y"], "cartesian_positions_angstrom": [[-5.603, 2.497, -14.256], [-0.563, 2.499, -14.248], [-3.083, -0.376, -14.217], [-3.089, 2.269, -12.362], [-0.362, -0.118, -12.228], [-5.806, -0.118, -12.226], [-6.184, -1.742, -10.465], [-7.663, 0.923, -10.466], [-4.58, 0.888, -10.423], [-1.576, 0.887, -10.422], [-3.077, 3.49, -10.342], [-6.123, 1.821, -9.809], [-0.034, 1.821, -9.81], [-4.583, -0.918, -9.764], [-1.572, 4.41, -9.763], [-3.077, 1.719, -9.665], [-6.151, 1.784, -7.897], [-0.005, 1.784, -7.897], [-4.623, -0.89, -7.871], [-1.533, 4.439, -7.87], [-3.078, 1.763, -7.809], [-6.16, 0.007, -7.257], [-7.687, -2.657, -7.257], [-1.53, 2.664, -7.227], [-4.626, 2.664, -7.227], [-3.078, -0.017, -7.218], [-6.156, 0.004, -5.356], [-3.078, -0.008, -5.335], [-4.62, 2.665, -5.34], [-0.0, 0.003, -5.356], [-1.536, 2.664, -5.34], [0.002, 1.776, -4.722], [-4.621, -0.888, -4.719], [-6.157, 1.777, -4.722], [-1.535, 4.44, -4.719], [-3.078, 1.775, -4.72], [0.0, 1.776, -2.831], [-4.615, -0.888, -2.831], [-6.153, 1.776, -2.831], [-1.538, 4.441, -2.831], [-3.077, 1.776, -2.831], [-1.538, 0.888, -2.204], [-6.153, -1.776, -2.204], [0.0, 3.553, -2.204], [-3.077, 3.553, -2.204], [-4.615, 0.888, -2.204], [-1.538, 0.888, -0.317], [-6.153, -1.776, -0.317], [0.0, 3.553, -0.317], [-3.077, 3.553, -0.317], [-4.615, 0.888, -0.317], [-6.153, 0.0, 0.314], [-3.077, 0.0, 0.314], [-4.615, 2.664, 0.314], [0.0, 0.0, 0.314], [-1.538, 2.664, 0.314], [-6.153, 0.0, 2.206], [-3.077, 0.0, 2.206], [-4.615, 2.664, 2.206], [0.0, 0.0, 2.206], [-1.538, 2.664, 2.206], [-1.538, 0.888, 2.831], [-6.153, -1.776, 2.831], [0.0, 3.553, 2.831], [-3.077, 3.553, 2.831], [-4.615, 0.888, 2.831], [-1.544, 0.904, 4.938], [-6.12, -1.811, 4.678], [-0.04, 3.583, 4.72], [-3.038, 3.58, 4.71], [-4.649, 0.853, 4.674], [0.105, 1.824, 5.347], [-4.581, -0.912, 5.308], [-6.177, 1.749, 5.312], [-1.547, 4.412, 5.531], [-3.192, 1.826, 5.345], [-4.644, -1.078, 7.205], [-6.413, -0.373, 7.337], [-4.36, 2.352, 7.354], [-6.114, 1.558, 7.226], [-3.063, 1.559, 8.414], [-7.592, -1.178, 8.561], [-7.531, 2.309, 8.212], [-1.559, 4.224, 7.635], [-3.34, -0.297, 8.361], [-1.484, 2.491, 8.549], [-3.855, -0.706, 10.124], [-3.792, 2.219, 10.605], [-6.301, -0.495, 10.491], [-1.418, 4.871, 10.62], [-6.426, 2.188, 12.455], [-1.256, 2.22, 12.49], [-3.846, -0.402, 12.532], [-3.841, 2.21, 14.281], [-1.27, 4.878, 14.281], [-6.407, -0.464, 14.248], [-3.849, -0.451, 16.049], [-1.271, 2.211, 16.05], [-6.403, 2.206, 16.029], [-3.841, 2.21, 17.843], [-1.277, 4.865, 17.829], [-6.402, -0.458, 17.839], [-3.855, -0.438, 19.686], [-1.276, 2.18, 19.647], [-6.392, 2.222, 19.664], [-3.834, 2.223, 21.428], [-1.272, 4.839, 21.366], [-6.411, -0.443, 21.427]]}, "structure_relaxed_in_r2scan": {"lattice_angstrom": [[0.0, 5.329, 0.0], [-7.692, -2.664, 0.0], [1.81, 2.438, 37.266]], "species": ["Ag", "Ag", "Ag", "Y", "Y", "Y", "C", "C", "C", "C", "C", "Si", "Si", "Si", "Si", "Si", "C", "C", "C", "C", "C", "Si", "Si", "Si", "Si", "Si", "C", "C", "C", "C", "C", "Si", "Si", "Si", "Si", "Si", "C", "C", "C", "C", "C", "Si", "Si", "Si", "Si", "Si", "C", "C", "C", "C", "C", "Si", "Si", "Si", "Si", "Si", "C", "C", "C", "C", "C", "Si", "Si", "Si", "Si", "Si", "C", "C", "C", "C", "C", "Si", "Si", "Si", "Si", "Si", "C", "Si", "Si", "C", "C", "C", "Si", "C", "Si", "Si", "C", "Y", "Y", "Y", "Ag", "Ag", "Ag", "Y", "Y", "Y", "Ag", "Ag", "Ag", "Y", "Y", "Y", "Ag", "Ag", "Ag", "Y", "Y", "Y"], "cartesian_positions_angstrom": [[-5.604, 2.498, -14.27], [-0.566, 2.476, -14.267], [-3.089, -0.394, -14.204], [-3.083, 2.223, -12.352], [-0.341, -0.12, -12.208], [-5.834, -0.117, -12.197], [-6.186, -1.753, -10.462], [-7.659, 0.911, -10.464], [-4.578, 0.898, -10.426], [-1.577, 0.897, -10.425], [-3.077, 3.5, -10.349], [-6.123, 1.813, -9.798], [-0.032, 1.812, -9.798], [-4.576, -0.913, -9.774], [-1.578, 4.414, -9.774], [-3.077, 1.737, -9.667], [-6.149, 1.787, -7.889], [-0.005, 1.786, -7.889], [-4.623, -0.887, -7.875], [-1.531, 4.441, -7.875], [-3.077, 1.767, -7.814], [-6.157, 0.009, -7.256], [-7.688, -2.656, -7.256], [-1.53, 2.668, -7.231], [-4.623, 2.668, -7.231], [-3.077, -0.013, -7.228], [-6.154, 0.004, -5.353], [-3.077, -0.006, -5.338], [-4.618, 2.666, -5.34], [0.0, 0.003, -5.353], [-1.535, 2.666, -5.34], [0.003, 1.777, -4.722], [-4.618, -0.887, -4.719], [-6.156, 1.777, -4.722], [-1.536, 4.442, -4.719], [-3.077, 1.776, -4.721], [0.0, 1.776, -2.831], [-4.615, -0.888, -2.831], [-6.153, 1.776, -2.831], [-1.538, 4.441, -2.831], [-3.077, 1.776, -2.831], [-1.538, 0.888, -2.204], [-6.153, -1.776, -2.204], [0.0, 3.553, -2.204], [-3.077, 3.553, -2.204], [-4.615, 0.888, -2.204], [-1.538, 0.888, -0.317], [-6.153, -1.776, -0.317], [0.0, 3.553, -0.317], [-3.077, 3.553, -0.317], [-4.615, 0.888, -0.317], [-6.153, 0.0, 0.314], [-3.077, 0.0, 0.314], [-4.615, 2.664, 0.314], [0.0, 0.0, 0.314], [-1.538, 2.664, 0.314], [-6.153, 0.0, 2.206], [-3.077, 0.0, 2.206], [-4.615, 2.664, 2.206], [0.0, 0.0, 2.206], [-1.538, 2.664, 2.206], [-1.538, 0.888, 2.831], [-6.153, -1.776, 2.831], [0.0, 3.553, 2.831], [-3.077, 3.553, 2.831], [-4.615, 0.888, 2.831], [-1.543, 0.901, 4.927], [-6.119, -1.818, 4.68], [-0.037, 3.58, 4.718], [-3.04, 3.575, 4.702], [-4.651, 0.845, 4.67], [0.101, 1.819, 5.35], [-4.578, -0.916, 5.309], [-6.177, 1.744, 5.32], [-1.551, 4.412, 5.526], [-3.189, 1.818, 5.338], [-4.624, -1.074, 7.208], [-6.394, -0.374, 7.356], [-4.336, 2.344, 7.355], [-6.096, 1.558, 7.244], [-3.029, 1.57, 8.44], [-7.573, -1.177, 8.58], [-7.526, 2.304, 8.235], [-1.547, 4.236, 7.603], [-3.31, -0.29, 8.354], [-1.453, 2.511, 8.563], [-3.881, -0.698, 10.118], [-3.799, 2.246, 10.592], [-6.347, -0.44, 10.513], [-1.398, 4.888, 10.618], [-6.475, 2.225, 12.473], [-1.212, 2.217, 12.463], [-3.85, -0.396, 12.474], [-3.846, 2.215, 14.235], [-1.287, 4.885, 14.243], [-6.406, -0.446, 14.232], [-3.848, -0.439, 16.047], [-1.28, 2.206, 16.03], [-6.402, 2.22, 16.004], [-3.843, 2.221, 17.817], [-1.277, 4.868, 17.801], [-6.409, -0.448, 17.816], [-3.859, -0.428, 19.637], [-1.281, 2.17, 19.6], [-6.388, 2.225, 19.631], [-3.836, 2.231, 21.393], [-1.278, 4.829, 21.319], [-6.414, -0.435, 21.398]]}}], "notes_on_the_results": {"notes": ["the search could add or remove atoms at the chemical potentials given, as if from a reservoir, and the interface energy includes what that gained; had the two crystals been their only source, with pure elements left over, the same cells would give 1.82 J/m², or less if those elements reacted in turn"]}, "run_times": ["structure search with the learned potential PET-MAD, 2 runs (59 to 108 atoms): 293 to 760 s each on 16 vCPUs (AMD EPYC).", "r²SCAN relaxation in our DFT code, 2 runs (59 to 108 atoms): 107 to 127 s each on 16 vCPUs (Intel Xeon).", "r²SCAN single point in our DFT code (59 atoms): 128 s on 16 vCPUs (Intel Xeon).", "r²SCAN single point in our DFT code (108 atoms): 147 s on 16 vCPUs (Intel Xeon)."]}